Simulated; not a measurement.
{"material": "Nb₃Sb on α-Ga₂O₃(11-20)", "family": "contacts to zinc oxide and gallium oxide", "design": {"semiconductor": "alpha-Ga2O3", "face": "(11-20)", "contact": "Nb3Sb"}, "name": "Nb₃Sb on α-Ga₂O₃(11-20)", "semiconductor": "alpha-Ga2O3", "semiconductor_face": "(11-20)", "contact": "Nb3Sb", "contact_structure": "relaxed from COD 1538942", "contact_space_group": "Pm-3n", "spin": "none, so any magnetic order is left out", "terminating_element": null, "segregated_element": null, "method": "Periodic cells of alternating semiconductor and contact, each with two interfaces and its own orientation of the contact, which takes the strain. The learned potential PET-MAD chose each cell's endings and arrangement. Our DFT code then relaxed all but the semiconductor's middle in r²SCAN (PAW, 480 eV). A barrier joins r²SCAN's Fermi level to the bulk's HSE06 band edges through the electrostatic potential in that middle, with spin–orbit coupling in the valence edge. It and the interface energy are means of the cell's two interfaces. The interface energy is against the bulk semiconductor and the strained contact, whose strain energy is the learned potential's, at the chemical potentials given, which are in the middle of any range that is left free, and against the pure element for any added atoms. That with no reservoir has each cell at the potentials that favour it least, of those that the two crystals allow. A relaxation has settled once its forces are under 0.12 eV/Å and the next step promises under 0.03 eV, or once they are under 0.35 eV/Å and two steps have gained under 0.03 eV.", "check_against_measurements": {"summary": "This method failed its comparison with measurements on such contacts. Against published electron barriers of 28 contacts on ZnO and β-Ga₂O₃, it was 0.57 eV off (root mean square), and 0.28 eV too low on average. The difference between two contacts was 0.75 eV off, which is worse than the 0.25 eV of predicting none, as it makes barriers vary with the metal far more than measured ones do. Compounds and interface energies are unchecked. That comparison came before the search was made to favour stoichiometric faces, and a rerun of most of its cases was still worse than predicting none. The calculated gaps of ZnO and β-Ga₂O₃ are only 2.50 and 4.19 eV, against a measured 3.35 (as quoted in Allen's thesis, University of Canterbury, 2008) and 4.88 (as quoted by Mock et al., Physical Review B 96, 245205, 2017), so hole barriers are probably too low. So these values are this method's, and aren't known to be a real contact's.", "properties": {}}, "notes": ["every interface is clean and at 0 K; the search lets the outer 3 to 4 Å of each crystal mix, which for a reactive metal can take up most or all of the contact, as that may be only 11 Å thick", "the search is short and can miss the lowest arrangement, and the barriers have no image lowering or band bending", "the k-mesh is shifted to leave out the zone's centre, so states at a band's very edge aren't sampled; a negative barrier means that the Fermi level lies in the band, and its size is rough", "VASP supplied the band edges' small steps from the k-mesh to the true extrema, and the spin–orbit shift", "in choosing the cells, any more or less O than a stoichiometric face has was priced at whichever end of the semiconductor's range of chemical potentials favours it least"], "caution": "Some of these results are doubtful; see the notes after them.", "electron_barrier_eV": 0.43, "hole_barrier_eV": 4.19, "hse06_band_gap_eV": 4.62, "interface_energy_J_per_m2": -1.69, "interface_energy_with_no_reservoir_J_per_m2": 0.56, "values_are": "means over the cells", "cells_without_a_result": 0, "barrier_standard_error_eV": 0.27, "barrier_standard_error_is": "from the 0.27 eV by which such a contact's cells usually scatter", "chemical_potentials_against_the_elements_eV": {"Ga": -2.59, "O": -1.72, "Nb": -0.24, "Sb": -0.73}, "cells": [{"contact_face": "(110)", "contact_strains_percent": [3.9, -5.6], "area_angstrom2": 38.7, "formula": "Ga32Nb20O54Sb6", "electron_barrier_eV": 0.43, "hole_barrier_eV": 4.19, "interface_energy_J_per_m2": -1.69, "k_mesh": [6, 4, 1], "largest_force_eV_per_angstrom": 0.06, "relaxation_settled": true, "thickest_mixed_layer_angstrom": 0.0, "contact_atoms": 26, "contact_atoms_over_3.6_angstrom_from_the_semiconductors": 12, "structure_from_the_learned_potential": {"lattice_angstrom": [[5.325, 0.0, 0.0], [0.659, 7.264, 0.0], [-1.118, -0.751, 33.495]], "species": ["Nb", "Nb", "Sb", "Sb", "Nb", "Nb", "Nb", "Nb", "O", "O", "O", "O", "O", "O", "Ga", "Ga", "Ga", "Ga", "O", "O", "O", "O", "O", "O", "Ga", "Ga", "Ga", "Ga", "O", "O", "O", "O", "O", "O", "Ga", "Ga", "Ga", "Ga", "O", "O", "O", "O", "O", "O", "Ga", "Ga", "Ga", "Ga", "O", "O", "O", "O", "O", "O", "Ga", "Ga", "Ga", "Ga", "O", "O", "O", "O", "O", "O", "Ga", "Ga", "Ga", "Ga", "O", "O", "O", "O", "O", "O", "Ga", "Ga", "Ga", "Ga", "O", "O", "O", "O", "O", "O", "Ga", "Ga", "Ga", "Ga", "O", "O", "O", "O", "O", "O", "Nb", "Nb", "Nb", "Nb", "Sb", "Sb", "Nb", "Nb", "Nb", "Nb", "Nb", "Nb", "Sb", "Sb", "Nb", "Nb", "Nb", "Nb"], "cartesian_positions_angstrom": [[4.652, 1.365, -13.87], [2.434, 6.65, -13.878], [5.056, 5.79, -13.085], [2.059, 2.216, -13.065], [5.025, 3.266, -11.768], [2.248, 4.773, -11.678], [0.414, 0.336, -11.396], [3.102, 0.394, -11.259], [3.787, 4.158, -10.461], [2.456, 6.391, -10.342], [0.235, 1.97, -10.225], [5.19, 6.803, -9.723], [2.876, 1.66, -9.7], [1.11, 4.341, -9.63], [4.615, 4.627, -8.811], [1.477, 2.599, -8.826], [1.672, 6.171, -8.643], [4.36, 1.155, -8.622], [0.892, 0.71, -7.982], [4.8, 2.93, -7.937], [3.215, 5.444, -7.805], [0.498, 5.44, -7.285], [2.142, 2.936, -7.061], [3.543, 0.704, -6.975], [4.348, 6.206, -6.24], [1.645, 1.062, -6.243], [1.97, 4.664, -6.222], [4.034, 2.597, -6.2], [3.869, 4.36, -5.495], [2.432, 6.535, -5.52], [5.507, 1.82, -5.269], [2.831, 1.829, -4.747], [1.196, 4.338, -4.523], [5.114, 6.552, -4.522], [1.357, 2.582, -3.738], [4.298, 1.05, -3.738], [4.627, 4.682, -3.738], [1.687, 6.214, -3.738], [0.873, 0.713, -2.982], [4.781, 2.919, -2.982], [3.157, 5.448, -2.76], [5.819, 5.448, -2.225], [3.536, 0.713, -2.003], [2.119, 2.919, -2.003], [4.349, 6.214, -1.246], [1.965, 4.682, -1.246], [1.635, 1.05, -1.246], [4.019, 2.582, -1.246], [3.865, 4.345, -0.489], [2.449, 6.551, -0.489], [5.49, 1.816, -0.267], [2.827, 1.816, 0.267], [1.203, 4.345, 0.489], [5.111, 6.551, 0.489], [1.357, 2.582, 1.246], [4.298, 1.05, 1.246], [4.627, 4.682, 1.246], [1.687, 6.214, 1.246], [0.873, 0.713, 2.003], [4.781, 2.919, 2.003], [3.157, 5.448, 2.225], [0.494, 5.448, 2.76], [3.536, 0.713, 2.982], [2.119, 2.919, 2.982], [4.349, 6.214, 3.738], [1.965, 4.682, 3.738], [1.635, 1.05, 3.738], [4.019, 2.582, 3.738], [3.863, 4.344, 4.52], [2.455, 6.557, 4.523], [5.486, 1.802, 4.747], [2.81, 1.811, 5.268], [1.219, 4.359, 5.518], [5.108, 6.536, 5.494], [4.284, 1.036, 6.2], [1.682, 6.231, 6.223], [1.347, 2.57, 6.245], [4.628, 4.688, 6.239], [4.774, 2.926, 6.975], [0.852, 0.695, 7.062], [3.155, 5.454, 7.282], [5.762, 5.45, 7.803], [3.517, 0.701, 7.934], [2.102, 2.925, 7.983], [3.956, 2.475, 8.623], [1.98, 4.728, 8.645], [1.512, 1.027, 8.828], [4.36, 6.269, 8.805], [2.539, 6.547, 9.622], [5.441, 1.971, 9.699], [3.787, 4.088, 9.728], [2.758, 1.654, 10.226], [1.195, 4.498, 10.344], [5.194, 6.74, 10.452], [5.213, 3.233, 11.265], [2.581, 3.286, 11.4], [1.399, 6.111, 11.681], [3.315, 0.366, 11.776], [0.935, 1.404, 13.062], [3.916, 5.104, 13.086], [1.211, 4.237, 13.88], [3.667, 2.266, 13.874], [5.422, 6.883, 14.794], [2.757, 6.899, 14.937], [3.871, 4.155, 15.804], [1.004, 2.352, 15.8], [3.6, 1.438, 16.747], [1.268, 5.069, 16.749], [3.988, 5.986, 17.692], [0.868, 0.522, 17.698], [5.101, 3.24, 18.563], [2.436, 3.254, 18.704]]}, "structure_relaxed_in_r2scan": {"lattice_angstrom": [[5.325, 0.0, 0.0], [0.659, 7.264, 0.0], [-1.135, -0.681, 33.443]], "species": ["Nb", "Nb", "Sb", "Sb", "Nb", "Nb", "Nb", "Nb", "O", "O", "O", "O", "O", "O", "Ga", "Ga", "Ga", "Ga", "O", "O", "O", "O", "O", "O", "Ga", "Ga", "Ga", "Ga", "O", "O", "O", "O", "O", "O", "Ga", "Ga", "Ga", "Ga", "O", "O", "O", "O", "O", "O", "Ga", "Ga", "Ga", "Ga", "O", "O", "O", "O", "O", "O", "Ga", "Ga", "Ga", "Ga", "O", "O", "O", "O", "O", "O", "Ga", "Ga", "Ga", "Ga", "O", "O", "O", "O", "O", "O", "Ga", "Ga", "Ga", "Ga", "O", "O", "O", "O", "O", "O", "Ga", "Ga", "Ga", "Ga", "O", "O", "O", "O", "O", "O", "Nb", "Nb", "Nb", "Nb", "Sb", "Sb", "Nb", "Nb", "Nb", "Nb", "Nb", "Nb", "Sb", "Sb", "Nb", "Nb", "Nb", "Nb"], "cartesian_positions_angstrom": [[4.65, 1.277, -13.835], [2.466, 6.656, -13.874], [5.089, 5.774, -13.065], [2.046, 2.174, -13.031], [4.996, 3.274, -11.738], [2.271, 4.751, -11.682], [0.437, 0.356, -11.374], [3.128, 0.359, -11.261], [3.763, 4.125, -10.403], [2.449, 6.363, -10.358], [0.211, 1.958, -10.185], [5.203, 6.779, -9.649], [2.863, 1.624, -9.669], [1.102, 4.332, -9.596], [4.605, 4.626, -8.794], [1.484, 2.588, -8.822], [1.643, 6.157, -8.663], [4.36, 1.154, -8.612], [0.891, 0.695, -7.955], [4.784, 2.93, -7.905], [3.193, 5.443, -7.772], [0.489, 5.438, -7.242], [2.131, 2.927, -7.024], [3.544, 0.712, -6.935], [4.344, 6.205, -6.239], [1.642, 1.057, -6.246], [1.963, 4.669, -6.231], [4.029, 2.597, -6.195], [3.861, 4.358, -5.468], [2.437, 6.54, -5.488], [5.506, 1.821, -5.239], [2.83, 1.83, -4.713], [1.198, 4.344, -4.501], [5.11, 6.548, -4.495], [1.357, 2.582, -3.738], [4.298, 1.05, -3.738], [4.627, 4.682, -3.738], [1.687, 6.214, -3.738], [0.873, 0.713, -2.982], [4.781, 2.919, -2.982], [3.157, 5.448, -2.76], [5.819, 5.448, -2.225], [3.536, 0.713, -2.003], [2.119, 2.919, -2.003], [4.349, 6.214, -1.246], [1.965, 4.682, -1.246], [1.635, 1.05, -1.246], [4.019, 2.582, -1.246], [3.865, 4.345, -0.489], [2.449, 6.551, -0.489], [5.49, 1.816, -0.267], [2.827, 1.816, 0.267], [1.203, 4.345, 0.489], [5.111, 6.551, 0.489], [1.357, 2.582, 1.246], [4.298, 1.05, 1.246], [4.627, 4.682, 1.246], [1.687, 6.214, 1.246], [0.873, 0.713, 2.003], [4.781, 2.919, 2.003], [3.157, 5.448, 2.225], [0.494, 5.448, 2.76], [3.536, 0.713, 2.982], [2.119, 2.919, 2.982], [4.349, 6.214, 3.738], [1.965, 4.682, 3.738], [1.635, 1.05, 3.738], [4.019, 2.582, 3.738], [3.867, 4.347, 4.495], [2.454, 6.551, 4.501], [5.487, 1.801, 4.713], [2.811, 1.811, 5.24], [1.215, 4.355, 5.488], [5.116, 6.537, 5.468], [4.289, 1.034, 6.194], [1.689, 6.225, 6.231], [1.351, 2.574, 6.246], [4.633, 4.689, 6.238], [4.773, 2.918, 6.934], [0.863, 0.704, 7.024], [3.164, 5.454, 7.242], [5.783, 5.451, 7.773], [3.531, 0.701, 7.904], [2.102, 2.935, 7.956], [3.957, 2.476, 8.612], [2.009, 4.738, 8.664], [1.508, 1.041, 8.822], [4.371, 6.27, 8.792], [2.549, 6.559, 9.594], [5.455, 2.004, 9.669], [3.773, 4.11, 9.651], [2.781, 1.668, 10.186], [1.203, 4.528, 10.358], [5.213, 6.768, 10.402], [5.189, 3.268, 11.262], [2.556, 3.27, 11.374], [1.378, 6.14, 11.682], [3.323, 0.352, 11.741], [0.948, 1.452, 13.032], [3.888, 5.116, 13.066], [1.186, 4.234, 13.876], [3.669, 2.349, 13.836], [5.404, 6.915, 14.786], [2.747, 6.933, 14.876], [3.86, 4.162, 15.785], [1.001, 2.402, 15.788], [3.592, 1.472, 16.723], [1.259, 5.104, 16.723], [3.983, 6.046, 17.66], [0.858, 0.542, 17.657], [5.096, 3.275, 18.57], [2.439, 3.294, 18.659]]}}], "notes_on_the_results": {"notes": ["in cell 1 the two interfaces together hold much more O than the semiconductor's formula gives, as the search could add and remove atoms; a real contact with less O to draw on could have another barrier", "a negative interface energy may mean that the two crystals gain by reacting, or may come from where a free chemical potential was put in its range. The barrier is that of the arrangements found, and another search could give a different one", "the search could add or remove atoms at the chemical potentials given, as if from a reservoir, and the interface energy includes what that gained; had the two crystals been their only source, with pure elements left over, the same cells would give 0.56 J/m², or less if those elements reacted in turn"]}, "run_times": ["structure search with the learned potential PET-MAD (112 atoms): 621 s on 16 vCPUs (AMD EPYC).", "r²SCAN relaxation in our DFT code (112 atoms): 201 s on 16 vCPUs (Intel Xeon).", "r²SCAN single point in our DFT code (112 atoms): 490 s on 16 vCPUs (Intel Xeon)."]}